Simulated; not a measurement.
{"formula": "Ca2Mg5Si8O22(OH)2", "space_group": "C2/m", "property": "phonon spectrum", "method": {"name": "harmonic phonons by finite displacements in r²SCAN", "program": "The DFT code for the forces and phonopy 4.13 for the interpolation, with our own scripts for the force constants and sums", "known_error": "In our tests of r²SCAN on insulators without moments, the highest optical frequency at Γ, without any longitudinal shift, was typically 1.3% from the measured one (91 crystals) and the entropy at 298 K 1.2% (62), with nine in ten within about 6 and 4%, but one soft polar mode was 30% too low."}, "notes": ["The force constants are from frozen waves at 6 distinct wavevectors, on a superlattice that is at least 10 Å across.", "The LO–TO splitting is from Born charges and ε∞ found by perturbation theory with r²SCAN.", "The sums over the modes are given whether or not the crystal survives to each temperature, and leave out anharmonicity and thermal expansion.", "An instability between the calculated wavevectors could be missed, as could a weak one to a uniform strain.", "The Debye temperature is that of a Debye spectrum with the same mean frequency, and can lie far from the usual one, which rests on the sound waves.", "The dispersion's lines are in the reciprocal axes of the conventional cell, and run from Γ up to the wave that doubles the primitive cell. A point with * is interpolated, which is least sure for the lowest branches, and can make a real mode imaginary. At ζ = 0 the longitudinal modes have their shift for that direction. Only the lowest and the highest modes are listed, and … stands for the rest.", "Wavevectors q are in the reciprocal axes of the conventional cell. After ≡ comes the shortest equivalent one.", "The remaining notes are on the crystal's structure and ground state.", "The gap in r²SCAN is typically 20 to 30% too narrow, by our tests."], "structure": {"cell": {"a": 9.849, "b": 18.033, "c": 5.28, "beta": 104.69}, "sites": [["Ca", "4g", 0, 0.2779, 0], ["Mg", "2c", 0, 0, 0.5], ["Mg", "4g", 0, 0.0878, 0], ["Mg", "4h", 0, 0.1764, 0.5], ["H", "4i", 0.2108, 0, 0.2658], ["Si", "8j", 0.212, 0.3285, 0.6962], ["Si", "8j", 0.2203, 0.4158, 0.2039], ["O", "4i", 0.1101, 0, 0.2154], ["O", "4i", 0.3368, 0, 0.7901], ["O", "8j", 0.1114, 0.0861, 0.7175], ["O", "8j", 0.1184, 0.1715, 0.2239], ["O", "8j", 0.1345, 0.2517, 0.7083], ["O", "8j", 0.154, 0.3653, 0.4004], ["O", "8j", 0.1566, 0.3815, 0.9109]], "relaxed_in": "r²SCAN", "starting_structure": "a measured one from the Crystallography Open Database"}, "values": {"has_imaginary_modes": false, "highest_frequency_cm-1": 3839, "optical_frequencies_at_gamma_cm-1": [84, 118, 119, 123, 137, 144, 153, 160, 163, 170, 179, 181, 188, 193, 214, 218, 219, 221, 225, 233, 234, 243, 250, 251, 252, 259, 265, 281, 288, 291, 298, 302, 304, 304, 313, 314, 315, 322, 334, 338, 344, 346, 346, 353, 354, 355, 356, 363, 364, 371, 371, 378, 391, 395, 396, 399, 406, 407, 414, 422, 426, 435, 437, 438, 441, 452, 457, 473, 475, 485, 494, 494, 504, 504, 509, 512, 517, 524, 527, 529, 540, 583, 640, 646, 656, 660, 665, 671, 686, 694, 728, 740, 744, 751, 756, 758, 906, 915, 921, 931, 949, 949, 951, 952, 955, 986, 988, 1024, 1031, 1037, 1039, 1040, 1049, 1060, 1075, 1093, 1096, 1128, 3838, 3839], "frequencies_at_zone_boundary_cm-1": {"q = (1, 0, 0) ≡ (0, 1, 0)": [54, 76, 80, 98, 117, 118, 127, 134, 139, 144, 148, 154, 160, 164, 181, 190, 194, 199, 203, 212, 223, 231, 235, 240, 252, 256, 260, 260, 265, 272, 279, 281, 282, 290, 293, 295, 300, 314, 316, 317, 337, 337, 343, 345, 349, 353, 356, 357, 359, 360, 367, 368, 371, 378, 381, 384, 386, 393, 394, 405, 414, 418, 420, 431, 434, 439, 442, 444, 453, 464, 467, 479, 485, 493, 504, 509, 513, 515, 516, 516, 520, 525, 554, 575, 577, 632, 646, 653, 663, 674, 676, 690, 703, 734, 737, 739, 750, 755, 763, 914, 914, 924, 935, 948, 948, 951, 954, 955, 986, 1012, 1016, 1034, 1035, 1037, 1048, 1052, 1062, 1068, 1099, 1142, 1153, 3838, 3838], "q = (1/2, 1/2, 0)": [61, 72, 86, 100, 108, 116, 118, 125, 138, 147, 149, 157, 160, 184, 187, 188, 193, 205, 210, 214, 222, 223, 236, 238, 242, 251, 255, 260, 263, 267, 276, 286, 291, 298, 301, 302, 306, 312, 313, 322, 328, 333, 337, 337, 345, 350, 353, 360, 360, 361, 368, 372, 373, 377, 381, 387, 389, 396, 398, 406, 415, 417, 424, 425, 431, 432, 442, 442, 465, 467, 470, 482, 485, 492, 502, 504, 509, 509, 518, 521, 524, 524, 540, 555, 576, 640, 645, 648, 661, 665, 679, 692, 696, 731, 740, 740, 750, 752, 762, 914, 916, 923, 928, 948, 948, 952, 952, 964, 989, 1022, 1029, 1031, 1031, 1040, 1047, 1061, 1062, 1076, 1112, 1120, 1127, 3838, 3839], "q = (1, 0, 1/2) ≡ (0, 1, 1/2)": [83, 113, 115, 127, 131, 134, 154, 163, 164, 176, 189, 195, 205, 208, 210, 211, 214, 225, 229, 235, 237, 238, 243, 247, 251, 257, 258, 261, 268, 274, 276, 286, 288, 291, 294, 294, 303, 310, 313, 314, 317, 320, 328, 330, 333, 344, 345, 346, 349, 361, 368, 375, 379, 382, 382, 389, 390, 394, 395, 399, 415, 416, 417, 429, 431, 431, 433, 438, 440, 451, 465, 471, 475, 475, 483, 498, 510, 520, 521, 530, 545, 556, 570, 576, 578, 632, 638, 646, 662, 672, 679, 680, 692, 703, 704, 707, 714, 782, 798, 905, 915, 916, 934, 965, 973, 985, 991, 1000, 1010, 1016, 1022, 1030, 1036, 1045, 1046, 1051, 1066, 1070, 1082, 1106, 1114, 3837, 3839], "q = (1/2, 1/2, 1/2)": [97, 106, 127, 128, 139, 142, 155, 158, 172, 172, 176, 180, 191, 200, 208, 216, 220, 221, 227, 228, 230, 236, 241, 245, 247, 264, 268, 269, 276, 278, 281, 282, 288, 290, 297, 299, 303, 310, 312, 317, 324, 327, 328, 331, 331, 338, 345, 348, 352, 357, 359, 368, 376, 379, 385, 386, 389, 394, 395, 406, 406, 419, 421, 429, 431, 432, 437, 439, 441, 445, 461, 468, 474, 481, 492, 496, 514, 519, 529, 533, 536, 551, 569, 576, 584, 634, 640, 640, 663, 667, 680, 684, 686, 701, 702, 712, 713, 785, 796, 906, 908, 928, 928, 961, 973, 984, 986, 1002, 1011, 1017, 1022, 1037, 1038, 1045, 1052, 1054, 1064, 1068, 1076, 1102, 1116, 3837, 3838], "q = (0, 0, 1/2)": [108, 115, 120, 134, 142, 152, 154, 160, 167, 172, 180, 188, 193, 195, 202, 205, 213, 223, 227, 233, 235, 238, 239, 248, 251, 251, 252, 262, 275, 281, 284, 287, 288, 295, 298, 302, 303, 309, 311, 317, 317, 323, 323, 336, 338, 340, 349, 350, 351, 363, 366, 369, 370, 374, 387, 387, 391, 394, 397, 400, 408, 410, 423, 423, 427, 434, 438, 438, 447, 448, 458, 471, 475, 478, 478, 501, 514, 522, 533, 533, 541, 557, 562, 576, 585, 633, 639, 640, 664, 674, 679, 686, 689, 694, 704, 710, 713, 784, 798, 902, 914, 919, 935, 967, 974, 984, 994, 995, 1009, 1022, 1022, 1030, 1040, 1040, 1049, 1061, 1063, 1064, 1078, 1107, 1110, 3837, 3839]}, "dispersion_cm-1": {"(ζ, 0, 0)": {"ζ = 0": [0, 0, 0, 84, 119, 119, 123, 144, 144, 160, 160, 163, 170, 179, 183, 188, 193, 214, "…", 1096, 1103, 1128, 3838, 3839], "ζ = 1/2*": [66, 74, 86, 92, 99, 112, 117, 139, 143, 146, 151, 155, 167, 180, 181, "…", 1113, 1121, 1125, 3838, 3839], "ζ = 1": [54, 76, 80, 98, 117, 118, 127, 134, 139, 143, 148, 154, 160, 164, 181, "…", 1099, 1142, 1153, 3838, 3838]}, "(0, ζ, 0)": {"ζ = 0": [0, 0, 0, 84, 119, 119, 123, 137, 144, 153, 160, 163, 169, 179, 181, 191, 193, "…", 1096, 1127, 1161, 3838, 3839], "ζ = 1/2*": [35, 47, 73, 84, 108, 119, 123, 133, 140, 150, 156, 158, 167, 175, 187, "…", 1098, 1134, 1158, 3838, 3839], "ζ = 1": [54, 76, 80, 98, 117, 118, 127, 134, 139, 143, 148, 154, 160, 164, 181, "…", 1099, 1142, 1153, 3838, 3838]}, "(0, 0, ζ)": {"ζ = 0": [0, 0, 0, 84, 119, 119, 123, 144, 145, 155, 160, 163, 170, 179, 181, 188, 193, "…", 1093, 1096, 1128, 3838, 3839], "ζ = 1/4*": [73, 80, 112, 114, 138, 145, 145, 154, 171, 176, 180, 182, 186, 189, 193, "…", 1080, 1101, 1120, 3838, 3839], "ζ = 1/2": [108, 115, 120, 134, 142, 152, 154, 160, 167, 172, 180, 188, 193, 195, 202, "…", 1078, 1107, 1110, 3837, 3839]}}, "density_of_states": {"bin_width_cm-1": 200, "percent_of_modes": [12, 35, 21, 11, 8, 10, 0, 0, 0, 0, 0, 0, 0, 0, 0, 0, 0, 0, 0, 2]}, "mean_frequency_cm-1": 551, "mean_frequency_by_element_cm-1": {"Ca": 214, "Mg": 342, "H": 1644, "Si": 595, "O": 516}, "debye_temperature_of_the_mean_frequency_K": 1056, "widest_gap_cm-1": 2676, "branch_groups": [{"branches": 85, "range_cm-1": [0, 588], "kinetic_energy_percent": {"O": 60, "Mg": 17, "Si": 14}}, {"branches": 14, "range_cm-1": [626, 798], "kinetic_energy_percent": {"Si": 39, "O": 36, "H": 23}}, {"branches": 4, "range_cm-1": [902, 937], "kinetic_energy_percent": {"O": 72, "Si": 28}}, {"branches": 18, "range_cm-1": [948, 1161], "kinetic_energy_percent": {"O": 70, "Si": 30}}, {"branches": 2, "range_cm-1": [3837, 3839], "kinetic_energy_percent": {"H": 94}}], "zero_point_energy_meV_per_atom": 102.4, "vibrational_free_energy_meV_per_atom": {"50 K": 102, "100 K": 102, "200 K": 97, "298 K": 86, "600 K": 22, "1000 K": -113}, "vibrational_entropy_J_per_K_mol_atoms": {"50 K": 0.4, "100 K": 2.3, "200 K": 7.9, "298 K": 13.3, "600 K": 26.5, "1000 K": 38.0}, "isochoric_heat_capacity_J_per_K_mol_atoms": {"50 K": 1.2, "100 K": 4.8, "200 K": 11.6, "298 K": 15.8, "600 K": 21.3, "1000 K": 23.3}, "isochoric_specific_heat_at_298_K_J_per_g_K": 0.799, "mean_on_site_force_constant_N_per_m": {"Ca": 133, "Mg": 187, "H": 292, "Si": 753, "O": 351}, "rms_displacement_along_one_axis_at_298_K_Å": {"Ca": 0.087, "Mg": 0.072, "H": 0.162, "Si": 0.063, "O": 0.08}, "rms_displacement_along_one_axis_at_0_K_Å": {"Ca": 0.049, "Mg": 0.049, "H": 0.144, "Si": 0.04, "O": 0.055}, "rms_displacement_by_axis_at_298_K_Å": {"Ca": {"a": 0.087, "b": 0.077, "c": 0.085}, "Mg": {"a": 0.076, "b": 0.07, "c": 0.068}, "H": {"a": 0.111, "b": 0.183, "c": 0.184}, "Si": {"a": 0.064, "b": 0.064, "c": 0.06}, "O": {"a": 0.078, "b": 0.082, "c": 0.079}}}, "measured": ["Measured: heat capacity 653.5 J/(mol K) (tremolite, 295.48 K).", "Measured: heat capacity 655.5 J/(mol K), or 15.99 J/(K·mol of atoms) (298 K).", "Measured: standard entropy 551.15 J/(mol K), or 13.443 J/(K·mol of atoms) (tremolite, 298 K, assessed for consistency with phase equilibria).", "Measured: standard entropy 548.9 J/(mol K), or 13.39 J/(K·mol of atoms) (298 K).", "Measured: standard entropy 548.9 J/(mol K) (tremolite, 298.15 K, calorimetry)."], "ground_state": {"method": "r²SCAN", "program": "dft", "energy_above_hull_meV_per_atom": 0, "magnetic_order": "none"}, "notes_on_the_results": {"notes": ["The optical frequencies at Γ are without the shift of the longitudinal modes, which takes none above the highest.", "The zone's boundary is listed only where a wave doubles the cell. The softest mode there has 52% of its kinetic energy on O, 28% on Si and 10% on Ca. O moves furthest."]}, "run_times": {"this_property": ["r²SCAN single point, 299 runs: from 10 s (41 atoms, 40 k-points) to 2.4 min (82 atoms, 20 k-points) on 16 vCPUs, summing to 3.7 h.", "r²SCAN DFPT permittivity and Born charges with their ground state (41 atoms, 24 k-points, further k-points of its own for the field's response): 47 s on 16 vCPUs (Intel Xeon).", "phonopy, phonon spectrum and thermal properties from given force constants (41 atoms): 18 s on 4 vCPUs (AMD EPYC).", "phonopy, phonon density of states from given force constants (41 atoms): 8 s on 4 vCPUs (AMD EPYC).", "phonopy, phonon dispersion from given force constants (41 atoms): 3 s on 4 vCPUs (AMD EPYC).", "Together these used 60 vCPU-hours."]}}